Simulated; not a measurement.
{"formula": "CuSnSbSe3", "space_group": "P2_1/m", "property": "orbital make-up of the electronic states", "method": {"name": "r²SCAN+rVV10, with Löwdin's projections of the states", "program": "our DFT code", "known_error": "In our tests on 61 crystals, our DFT code and VASP agreed within 0.05 eV on a centre and 1 point on a share nine times in ten, but another choice of orbitals often changes a share by 10 to 60% of itself, and typically moves a centre by 0.1 eV, or by 0.3 for an early metal's d and 0.7 for a metal's p."}, "notes": ["Our DFT code projects the states on free atoms' orbitals, made orthogonal by Löwdin's method, and our own script averages over energy, so counts and shares are approximate.", "A shell's centre is the mean energy of the middle 80% of its filled states, over all its element's atoms, and its marks are the means around their 10% and 90% points. Its count includes its share of the bonds, so a formally empty shell has one too.", "Energies are from the valence-band top, and states are counted down to −12 eV, or −17 for Sn 5s, Sn 5p, Sb 5s, Sb 5p and Se 4p. A shell may have gaps between its marks, so its centre is a mean and needn't be a level. Weight in a distant band can pull a mark far out, and the centre too.", "The shares of the highest filled and the lowest empty state are means over any states that are degenerate with them. Those within 0.3 eV can differ, since a flatter band nearby can outweigh that state.", "The rest of the states lies in shells that aren't named, such as most elements' outer s, or in no orbital, as between the atoms. Most metals' empty p shells aren't projected on, so their neighbours' counts and shares take in part of that weight.", "These states are calculated without spin–orbit coupling, which would split Sb 5p, Se 4p and Sn 5p.", "The remaining notes are on the crystal's structure and ground state.", "r²SCAN+rVV10 puts Cu's and Ag's filled d levels too high, so such a compound's gap is typically 0.6 to 1.1 eV too narrow, and can close."], "values": {"filled_shells": {"Cu 3d": {"electrons_per_atom": 9.8, "centre_eV": -2.37, "lower_mark_eV": -3.8, "upper_mark_eV": -1.1}, "Sn 5s": {"electrons_per_atom": 1.9, "centre_eV": -6.22, "lower_mark_eV": -8.9, "upper_mark_eV": -1.4}, "Sn 5p": {"electrons_per_atom": 1.7, "centre_eV": null, "lower_mark_eV": null, "upper_mark_eV": -1.2}, "Sb 5s": {"electrons_per_atom": 1.9, "centre_eV": -8.81, "lower_mark_eV": -13.0, "upper_mark_eV": -1.6}, "Sb 5p": {"electrons_per_atom": 2.5, "centre_eV": null, "lower_mark_eV": null, "upper_mark_eV": -2.0}, "Se 4p": {"electrons_per_atom": 4.6, "centre_eV": -3.33, "lower_mark_eV": -6.4, "upper_mark_eV": -1.0}}, "shares_within_0.3_eV_of_the_valence_band_top_percent": {"Se 4p": 58, "Cu 3d": 17, "Sb 5s": 8, "Sn 5s": 7, "Sb 5p": 3, "Sn 5p": 3, "the rest": 4}, "shares_within_0.3_eV_of_the_conduction_band_bottom_percent": {"Sn 5p": 41, "Sb 5p": 31, "Se 4p": 13, "Cu 3d": 3, "Sn 5s": 1, "the rest": 12}, "shares_of_the_highest_filled_state_percent": {"Se 4p": 63, "Cu 3d": 14, "Sn 5s": 10, "Sb 5s": 9, "Sb 5p": 1, "the rest": 3}, "shares_of_the_lowest_empty_state_percent": {"Sn 5p": 46, "Sb 5p": 31, "Se 4p": 8, "Cu 3d": 3, "the rest": 13}}, "structure": {"cell": {"a": 8.389, "b": 4.002, "c": 8.897, "beta": 100.42}, "sites": [["Cu", "2e", 0.0664, 0.25, 0.0781], ["Sn", "2e", 0.1856, 0.25, 0.7679], ["Sb", "2e", 0.6731, 0.25, 0.6396], ["Se", "2e", 0.0996, 0.25, 0.362], ["Se", "2e", 0.5833, 0.25, 0.3305], ["Se", "2e", 0.7689, 0.25, 0.986]], "relaxed_in": "r²SCAN+rVV10", "starting_structure": "a calculated one from the Alexandria database"}, "ground_state": {"method": "r²SCAN+rVV10", "program": "our DFT code", "energy_above_hull_meV_per_atom": 76, "magnetic_order": "none"}, "notes_on_the_results": {"notes": ["Part of Sn 5p lies far down, among the s bands, which pull its lower mark down to −12.7 eV, and can pull its centre too, which comes out at −4.49 eV, so neither is given as a value.", "Part of Sb 5p lies far down, among the s bands, which pull its lower mark down to −11.8 eV, and can pull its centre too, which comes out at −4.82 eV, so neither is given as a value."]}, "run_times": {"this_property": ["Our DFT code, r²SCAN+rVV10 single point with density of states (12 atoms, 112 k-points, 686-point k-mesh for the density of states): 59 s on 16 vCPUs (AMD EPYC)."]}}